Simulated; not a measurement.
{"formula": "CsAsS", "space_group": "C2/m", "property": "orbital make-up of the electronic states", "method": {"name": "r²SCAN+rVV10, with Löwdin's projections of the states", "program": "our DFT code", "known_error": "In our tests on 61 crystals, our DFT code and VASP agreed within 0.05 eV on a centre and 1 point on a share nine times in ten, but another choice of orbitals often changes a share by 10 to 60% of itself, and typically moves a centre by 0.1 eV, or by 0.3 for an early metal's d and 0.7 for a metal's p."}, "notes": ["Our DFT code projects the states on free atoms' orbitals, made orthogonal by Löwdin's method, and our own script averages over energy, so counts and shares are approximate.", "A shell's centre is the mean energy of the middle 80% of its filled states, over all its element's atoms, and its marks are the means around their 10% and 90% points. Its count includes its share of the bonds, so a formally empty shell has one too.", "Energies are from the valence-band top, and states are counted down to −17 eV. A shell may have gaps between its marks, so its centre is a mean and needn't be a level. Weight in a distant band can pull a mark far out, and the centre too.", "The shares of the highest filled and the lowest empty state are means over any states that are degenerate with them. Those within 0.3 eV can differ, since a flatter band nearby can outweigh that state.", "The rest of the states lies in shells that aren't named, such as most elements' outer s, or in no orbital, as between the atoms. Most metals' empty p shells aren't projected on, so their neighbours' counts and shares take in part of that weight.", "The empty d shell of Cs isn't projected on, so the other atoms' shares take in part of that weight.", "These states are calculated without spin–orbit coupling, which would split Cs 5p."], "caution": "The crystal's structure or ground state is in some doubt; see the notes after the results.", "values": {"filled_shells": {"Cs 5p": {"electrons_per_atom": 6.0, "centre_eV": -8.67, "lower_mark_eV": -9.2, "upper_mark_eV": -8.2}, "As 4s": {"electrons_per_atom": 1.7, "centre_eV": -10.74, "lower_mark_eV": -14.3, "upper_mark_eV": -5.0}, "As 4p": {"electrons_per_atom": 3.2, "centre_eV": null, "lower_mark_eV": null, "upper_mark_eV": -0.6}, "S 3p": {"electrons_per_atom": 4.9, "centre_eV": -2.16, "lower_mark_eV": -5.4, "upper_mark_eV": -0.5}}, "shares_within_0.3_eV_of_the_valence_band_top_percent": {"S 3p": 57, "As 4p": 35, "As 4s": 1, "the rest": 7}, "shares_within_0.3_eV_of_the_conduction_band_bottom_percent": {"As 4p": 67, "As 4s": 11, "S 3p": 11, "the rest": 12}, "shares_of_the_highest_filled_state_percent": {"S 3p": 78, "As 4p": 20, "the rest": 2}, "shares_of_the_lowest_empty_state_percent": {"As 4p": 65, "As 4s": 11, "S 3p": 10, "the rest": 13}}, "structure": {"cell": {"a": 12.781, "b": 3.975, "c": 7.939, "beta": 105.29}, "sites": [["Cs", "4i", 0.0851, 0, 0.3101], ["As", "4i", 0.3174, 0, 0.0361], ["S", "4i", 0.3601, 0, 0.3206]], "relaxed_in": "r²SCAN+rVV10", "starting_structure": "a calculated one from the Alexandria database"}, "ground_state": {"method": "r²SCAN+rVV10", "program": "our DFT code", "energy_above_hull_meV_per_atom": 50, "magnetic_order": "none"}, "notes_on_the_results": {"notes": ["Part of As 4p lies far down, among the s bands, which pull its lower mark down to −9.5 eV, and can pull its centre too, which comes out at −3.55 eV, so neither is given as a value.", "The highest energy at which Cs 5p holds most of the states is −8.18 eV, with no empty range between that and the next filled states.", "The remaining notes are on the crystal's structure and ground state.", "At its size, the gap in r²SCAN+rVV10 is typically 20 to 40% too narrow, by our tests, and can be under half the real one."]}, "run_times": {"this_property": ["Our DFT code, r²SCAN+rVV10 single point with density of states (6 atoms, 256 k-points, 1,800-point k-mesh for the density of states): 34 s on 16 vCPUs (Intel Xeon)."]}}